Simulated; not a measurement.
{"formula": "CrSbSe3", "space_group": "Pnma", "property": "lattice thermal conductivity", "of": {"temperature_K": 600}, "method": {"name": "the phonons' Boltzmann equation with three-phonon, four-phonon and isotope scattering but none by spins, and wave-like tunnelling between branches, on forces from r²SCAN+rVV10", "program": "The DFT code, phono3py 4.13 and FourPhonon 1.3, with our own scripts for the force constants", "known_error": "In our test of r²SCAN+rVV10 near 300 K on 14 crystals of layers or chains, and none of molecules, it was typically a factor of 1.4 from the measured value, and mostly too high. None of those was a metal or a magnet, or held hydrogen."}, "notes": ["The crystal is taken as perfectly ordered, and any mixing of its elements on one kind of site, as in a solid solution, would usually lower the conductivity, and greatly if their masses differ widely.", "The conductivity is a mean over directions, for the perfect lattice as it is at 0 K, whether or not that survives to this temperature.", "The force constants were fitted to the forces in 70 randomly displaced supercells, with Born charges found by perturbation theory with PBEsol+U, on the crystal as relaxed in that, with a U of 2.8 eV on Cr.", "Across weak bonds the value is the least sure: in three layered crystals, other random supercells moved it by 11 to 24%, and the ratio of the best direction to the worst by up to 37%.", "The forces are those of the ferromagnetic state that was calculated, at 0 K. Heat that the spins carry is left out, and so is their scattering of phonons. That scattering would lower the lattice's part, above all where the spins are disordered. In our test at 300 K, MnF₂, MnO and MnTe, and NiO and Fe₂O₃ with a U, came out at 0.7 to 1.4 times their measured conductivities, but Cr₂O₃ at 3.4 times.", "The strongest bonds set the cubic forces' share, which says little of a loosely held atom.", "The carriers' medians are weighted by the heat that each mode carries, and that of the free path needn't be the product of the other two. These medians follow whichever modes still carry the heat, so more scattering can raise them.", "The carriers' speed along a direction is only its part that way, and the figures that name no direction are of the mean.", "Branches are counted from the lowest at each wavevector.", "The phonons' mesh has 375 wavevectors, and a listed mode's share of the heat is that of all its equivalent wavevectors together. The modes nearest Γ also stand for the longer waves that the mesh misses, so their shares, and those of the lowest frequencies, depend on the mesh. The four-phonon rates are sampled at random, so the lifetime and share of a mode that is scattered mostly that way can be far off.", "Tunnelling between branches is in the conductivity, and is left out of the shares of the heat and of the medians.", "The grains' walls are taken to scatter every phonon. The values by axis within one grain have the bulk crystal's tunnelling.", "An element's sites are numbered in the order in which the structure lists them.", "The heat capacity and the diffusivity too are the vibrations' alone.", "Wavevectors q are in the reciprocal axes of the conventional cell.", "The values leave out spin–orbit coupling.", "The remaining notes are on the crystal's structure and ground state.", "Without a U, the gap in r²SCAN+rVV10 of a compound with moments on an open d shell can be several times too narrow.", "r²SCAN+rVV10 can choose the wrong magnetic order, or give one to a crystal that really has none."], "values": {"conductivity_W_per_m_K": 1.1, "conductivity_by_axis_W_per_m_K": {"a": 0.72, "b": 2.1, "c": 0.51}, "isotopically_pure_conductivity_W_per_m_K": 1.1, "conductivity_in_100_nm_grains_W_per_m_K": 0.94, "conductivity_by_axis_within_one_100_nm_grain_W_per_m_K": {"a": 0.58, "b": 1.8, "c": 0.4}, "frequency_below_which_heat_is_carried_in_100_nm_grains_cm-1": {"50%": 58, "90%": 129}, "percent_of_heat_by_the_lowest_three_branches_in_100_nm_grains": 35, "lattice_thermal_diffusivity_mm2_per_s": 0.65, "isochoric_heat_capacity_MJ_per_m3_K": 1.74, "heat_carriers": {"median_free_path_nm": 7.1, "median_speed_km_per_s": 1.7, "median_lifetime_ps": 5.0, "percent_of_heat_capacity_that_carries_half_the_heat": 1.5}, "heat_carriers_along_the_best_direction": {"median_speed_km_per_s": 1.4, "median_lifetime_ps": 4.0, "percent_of_heat_capacity_that_carries_half_the_heat": 2.4}, "heat_carriers_along_the_worst_direction": {"median_speed_km_per_s": 1.3, "median_lifetime_ps": 11, "percent_of_heat_capacity_that_carries_half_the_heat": 0.18}, "frequency_below_which_heat_is_carried_cm-1": {"50%": 42, "90%": 122}, "percent_of_heat_by_frequency_cm-1": {"0 to 20": 18, "20 to 40": 31, "40 to 60": 10, "60 to 80": 15, "80 to 100": 9, "100 to 120": 7, "120 to 140": 4, "140 to 160": 2, "over 160": 5}, "percent_of_heat_by_branch": {"1": 14, "2": 14, "3": 17, "4": 5, "5": 5, "6": 4, "7 to 60": 42}, "modes_that_carry_the_most_heat": [{"branch": 3, "at": "q = (0, 1/15, 0)", "equivalent_wavevectors": 2, "frequency_cm-1": 25, "speed_km_per_s": 4.1, "lifetime_ps": 37, "percent_of_heat": 5.4}, {"branch": 3, "at": "q = (0, 1/15, 1/5)", "equivalent_wavevectors": 4, "frequency_cm-1": 28, "speed_km_per_s": 3.8, "lifetime_ps": 15, "percent_of_heat": 2.9}, {"branch": 3, "at": "q = (1/5, 0, 0)", "equivalent_wavevectors": 2, "frequency_cm-1": 22, "speed_km_per_s": 2.9, "lifetime_ps": 27, "percent_of_heat": 2.4}, {"branch": 3, "at": "q = (1/5, 1/15, 0)", "equivalent_wavevectors": 4, "frequency_cm-1": 36, "speed_km_per_s": 3.7, "lifetime_ps": 9.4, "percent_of_heat": 2.1}, {"branch": 1, "at": "q = (1/5, 1/15, 1/5)", "equivalent_wavevectors": 8, "frequency_cm-1": 18, "speed_km_per_s": 1.8, "lifetime_ps": 20, "percent_of_heat": 1.9}, {"branch": 2, "at": "q = (0, 0, 1/5)", "equivalent_wavevectors": 2, "frequency_cm-1": 10, "speed_km_per_s": 2.0, "lifetime_ps": 64, "percent_of_heat": 1.7}, {"branch": 4, "at": "q = (1/5, 1/15, 1/5)", "equivalent_wavevectors": 8, "frequency_cm-1": 38, "speed_km_per_s": 3.4, "lifetime_ps": 5.0, "percent_of_heat": 1.6}, {"branch": 1, "at": "q = (1/5, 1/15, 0)", "equivalent_wavevectors": 4, "frequency_cm-1": 18, "speed_km_per_s": 1.9, "lifetime_ps": 25, "percent_of_heat": 1.4}], "heat_capacity_weighted_anharmonic_linewidth_percent_of_frequency": 3.5, "that_linewidth_without_four_phonon_scattering_percent": 2.3, "cubic_forces_at_classical_thermal_displacements_percent_of_harmonic": 25, "four_phonon_percent_of_heat_carrying_phonons_scattering": 20, "tunnelling_percent_of_conductivity": 12}, "structure": {"cell": {"a": 9.248, "b": 3.802, "c": 13.365}, "sites": [["Cr", "4c", 0.1568, 0.25, 0.0442], ["Sb", "4c", 0.0295, 0.25, 0.6583], ["Se", "4c", 0.1729, 0.25, 0.4837], ["Se", "4c", 0.286, 0.25, 0.2128], ["Se", "4c", 0.4991, 0.25, 0.6076]], "relaxed_in": "r²SCAN+rVV10", "starting_structure": "a calculated one from the Materials Project"}, "ground_state": {"method": "r²SCAN+rVV10", "program": "dft", "energy_above_hull_meV_per_atom": 0, "magnetic_order": "ferromagnetic"}, "notes_on_the_results": {"notes": ["The conductivity would be 30% higher without four-phonon scattering, and 1% lower in the relaxation-time approximation.", "Our own correction for the longest sound waves, which phono3py's mesh samples poorly, gives 11% of the conductivity.", "Tunnelling isn't calculated again for the mean values without four-phonon scattering, with one isotope of each element and in grains, but is held at 0.13 W/(m K).", "By the fitted force constants, the lowest optical mode at Γ is 35 cm⁻¹, moving the atoms mostly along b, with 54% of its kinetic energy on Se (20% on Se2 and 20% on Se1), 34% on Sb and 12% on Cr; and the lowest mode of the waves that double the cell, at q = (0, 0, 1/2), is 22 cm⁻¹, moving the atoms mostly along b, with 56% of its kinetic energy on Se (20% on Se2 and 19% on Se1), 32% on Sb and 12% on Cr. Under 40 cm⁻¹ the fit can be off by tens of cm⁻¹, and can hide a weak instability.", "A separate calculation of its harmonic spectrum, by frozen waves, found no imaginary mode at its own wavevectors."]}, "run_times": {"this_property": ["Drawing of randomly displaced supercells: 2 s on 4 vCPUs (AMD EPYC).", "r²SCAN+rVV10 single point, 74 runs (spin-polarised): from 39 s (60 atoms, 2×2×2 k-mesh) to 3.0 min (100 atoms, 5 k-points) on 16 vCPUs (AMD EPYC), summing to 1.8 h.", "PBEsol+U single point (20 atoms, 20 k-points, spin-polarised): 23 s on 4 vCPUs (AMD EPYC).", "PBEsol+U single point (20 atoms, 96 k-points, spin-polarised): 21 s on 16 vCPUs (AMD EPYC).", "PBEsol+U relaxation, 2 runs (20 atoms, spin-polarised): 21 s (84 k-points, 2 steps) and 43 s (48 k-points, 9 steps) on 16 vCPUs (AMD EPYC).", "PBEsol+U single point with band energies, 2 runs (20 atoms, 84 k-points, spin-polarised): 24 s (bands at 22 k-points) and 49 s (bands at 75 k-points) on 16 vCPUs (AMD EPYC).", "PBEsol+U DFPT permittivity and Born charges with their ground state (20 atoms, 84 k-points, spin-polarised): 46 min on 32 vCPUs (Intel Xeon).", "phono3py and FourPhonon, phonon Boltzmann transport with three-phonon scattering and randomly sampled four-phonon processes, after a fit of force constants to given forces (20 atoms, 375 three-phonon q-points): 4.4 min on 16 vCPUs (Intel Xeon).", "Together these used 56 vCPU-hours."]}}